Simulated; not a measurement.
{"formula": "V2CAs", "space_group": "P6_3/mmc", "property": "relaxed structure and ground state", "method": {"name": "PBE+D3", "program": "dft", "in_general": "The crystal is relaxed with density functional theory in a plane-wave PAW code, using PBE+D3, with spin. That is PBE, a GGA functional, with the D3(BJ) correction for dispersion forces. DFT starts from a learned potential's guess (PET-MAD or PET-OMat) where that lies near the starting structure, and from the starting structure too where the guess goes far. A few collinear magnetic orders are tried wherever a moment survives, and the relaxation keeps the starting symmetry unless such an order lowers it. All this is at 0 K, for perfectly ordered crystals, without zero-point energy, spin–orbit coupling or a Hubbard U."}, "values": {"volume_Å3_per_atom": 11.49, "density_g_per_cm3": 6.82, "formation_energy_eV_per_atom": -0.598, "band_gap_eV": 0.0, "magnetic_order": "none"}, "structure": {"cell": {"a": 3.067, "c": 11.284}, "sites": [["V", "4f", "1/3", "2/3", 0.5917], ["C", "2a", 0, 0, 0], ["As", "2c", "1/3", "2/3", 0.25]], "relaxed_in": "PBE+D3", "starting_structure": "a calculated one from the Materials Project", "before_relaxation": {"space_group": "P6_3/mmc", "cell": {"a": 3.114, "c": 11.252}, "sites": [["V", "4f", "1/3", "2/3", 0.5919], ["C", "2a", 0, 0, 0], ["As", "2c", "1/3", "2/3", 0.25]]}}, "notes_on_the_results": {"notes": ["Relaxed V₂CAs: space group P6_3/mmc, 8 atoms in the primitive cell, 11.49 Å³ per atom, 6.82 g/cm³", "Neighbours: V has 3 C at 2.05 Å, 3 As at 2.51 Å and 9 V (3 at 2.72 and 6 at 3.07 Å) [VC₃As₃ octahedron, angles 75 to 97°]. C has 6 V at 2.05 Å. As has 6 V at 2.51 Å.", "Formation energy: −0.598 eV per atom, from bcc V (space group Im-3m), graphite (space group P6_3/mmc) and grey As (space group R-3m).", "Magnetism: no moments. No lower state came from starting with parallel or opposed spins.", "Band gap (PBE+D3): none, so it is a metal. The density of states at the Fermi level, averaged over about 0.1 eV, is 0.65 per eV per atom."]}, "run_times": {"this_calculation": ["PBE+D3 single point, 11 runs: from 4 s (8 atoms, 576 k-points, light settings) to 30 s (16 atoms, 288 k-points, spin-polarised, light settings) on 4 vCPUs (AMD EPYC), summing to 1.9 min.", "PBE+D3 relaxation (8 atoms, 576 k-points, 6 steps): 16 s on 4 vCPUs (AMD EPYC).", "PBE+D3 single point with band energies (8 atoms, 676 k-points, bands at 204 k-points): 8 s on 4 vCPUs (AMD EPYC).", "s-dftd3, D3 dispersion energies at several volumes (8 atoms): 1 s on 4 vCPUs (Intel Xeon).", "Together these used 9.5 vCPU-minutes."]}}